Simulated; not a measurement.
{"formula": "Ce4PuS10", "space_group": "I4/m", "property": "effective masses", "method": {"name": "r²SCAN without spin–orbit coupling or phonons, as the bare bands' conductivity masses, averaged over each edge's carriers at 300 K", "program": "The DFT code and BoltzTraP2 26.3.1", "known_error": "We have no test on magnets or on bands as narrow as its electrons', whose masses depend strongly on the functional, and whose real carriers often hop as small polarons."}, "notes": ["A carrier's mass is the harmonic mean over directions.", "The distance to the next band is the least at one k-point, among the states within 0.1 eV of the edge.", "The masses are averaged over magnetic domains.", "The moments are held in their order, which a real crystal may have lost at 300 K. Another order, even of nearly the same energy, can halve or double a heavy mass.", "Values are capped at 50 mₑ. A heavier mass is only rough, and the interpolation's noise can make it far too light.", "In reality an actinide's 5f bands are much changed by spin–orbit coupling and by correlation, which are left out, so the figures for any edge that is made of them are only a rough guide.", "The remaining notes are on the crystal's structure and ground state.", "r²SCAN leaves the 4f electron of trivalent Ce at the Fermi level, which can make an insulator a metal. A partly filled 4f shell has several states in r²SCAN, and a calculation can end in one that is up to 0.1 eV per atom above the lowest.", "A partly filled 5f shell has several states in r²SCAN, and a calculation can end in one that is up to 0.1 eV per atom above the lowest, with another gap and another ranking of the magnetic orders.", "r²SCAN puts the filled 5f levels of plutonium too high and the empty ones too low, so the real gap may be much wider than r²SCAN's.", "r²SCAN can choose the wrong magnetic order, or give one to a crystal that really has none."], "caution": "Some of these results are doubtful; see the notes after them.", "structure": {"cell": {"a": 10.319, "c": 6.577}, "sites": [["Ce", "8h", 0.2003, 0.3996, 0], ["Pu", "2a", 0, 0, 0], ["S", "4d", 0, 0.5, 0.25], ["S", "16i", 0.0993, 0.1977, 0.2487]], "relaxed_in": "r²SCAN", "starting_structure": "a calculated one from the Alexandria database"}, "values": {"electron_mass_mₑ": "over 50", "electron_masses_by_direction_mₑ": {"in the ab plane": "over 50", "along c": "over 50"}, "electron_density_of_states_mass_mₑ": 23, "effective_density_of_conduction_states_at_300_K_per_cm3": 2.7e+21, "distance_to_the_next_conduction_band_of_its_spin_eV": 0.0, "hole_mass_mₑ": 1.1, "hole_masses_by_direction_mₑ": {"in the ab plane": 11, "along c": 0.4}, "hole_density_of_states_mass_mₑ": 4.0, "effective_density_of_valence_states_at_300_K_per_cm3": 2e+20, "distance_to_the_next_valence_band_of_its_spin_eV": 0.06}, "ground_state": {"method": "r²SCAN", "program": "dft", "energy_above_hull_meV_per_atom": 43, "magnetic_order": "antiferromagnetic", "kind_of_order_is_decided_in_this_method": false}, "notes_on_the_results": {"notes": ["Electrons: 64 mₑ in the ab plane and 100 along c, with a harmonic mean of 73. Their density-of-states mass, with all bands and valleys, is 22.7 mₑ. At the edge's own wavevector, the next band of its spin lies 0.05 eV higher. Among the states within 0.1 eV of the edge, that vertical distance falls to zero.", "The gap of these bands, 0.72 eV, is well under HSE06's, 1.55, so their edges may be other states than the real ones, or have other shapes.", "The conduction band may be cerium's 4f, which r²SCAN misplaces.", "The magnetic cell is twice as large as the crystal's primitive cell. That folds the bands, so the next band can be the same one, brought from another wavevector.", "The remaining notes are on the crystal's structure and ground state.", "The ground state's moments on plutonium are the spins alone, without the orbital moments that spin–orbit coupling brings. The real moments on plutonium, and their order, may be quite different, or they may vanish.", "The magnetic order is undecided, since the orders that were compared may have ended in different structures or states.", "Its Ce comes out tetravalent, with no moment, which is doubtful in a compound without N, O, F or Cl: in our tests Ce was trivalent in all 30 such compounds that had a gap and a measured structure, though most of their formulas ask for that. So the real crystal, if it exists, may have moments on Ce, and then a narrower gap or none, whatever the method's usual error."]}, "run_times": {"this_property": ["r²SCAN single point with band energies, 9 runs (30 atoms, 96 k-points, spin-polarised): from 14 min (bands at 160 k-points) to 53 min (bands at 148 k-points) on 16 vCPUs, summing to 5.0 h.", "BoltzTraP2, band interpolation and Boltzmann transport (30 atoms, 86 bands, 566 irreducible k-points): 18 s on 4 vCPUs (AMD EPYC).", "Together these used 79 vCPU-hours."]}}